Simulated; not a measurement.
{"formula": "Y2Si", "space_group": "C2/m", "property": "magnetic ground state among collinear orders", "method": {"name": "r²SCAN", "program": "dft", "known_error": "On metals with no moment on V to Ni or in an f shell in our tests, it told rightly whether a magnet has a net moment or is an antiferromagnet in 4 of 7, gave moments to 7 of 18 that have no magnetic order, and made weak magnets' moments several times too large. Its competing phases and elements may have used any of our builds. Put on one zero, their energies agreed within 0.13 meV per atom in nine of ten, but about one magnetic run in fifty ended in another state."}, "notes": ["The moments are spins alone, and a site's is that within a sphere whose radius is about 0.4 of its atom's shortest bond.", "A label such as Y1 counts that element's sites, in the structure's order."], "caution": "Some of these results are doubtful; see the notes after them.", "values": {"magnetic_order": "antiferromagnetic", "kind_of_order_is_decided_in_this_method": true, "net_moment_μB_per_formula_unit": 0.0, "site_moments_μB": {"Y1": [0.16, -0.16], "Y2": [0.06, -0.06]}, "list_of_orders": [{"order": "the ground state's order (spins opposed in all of the Y1–Y1 pairs at 3.68 Å and all at 4.95 Å)", "energy_meV_per_magnetic_atom": -24}, {"order": "spins opposed in none of the Y2–Y2 pairs at 3.32 Å, none at 3.42 Å and all at 6.39 Å", "energy_meV_per_magnetic_atom": -22}, {"order": "spins opposed in none of the Y2–Y2 pairs at 3.32 Å, all at 3.42 Å, all of the Y1–Y1 pairs at 3.68 Å, all at 4.95 Å and none of the Y2–Y2 pairs at 6.39 Å", "energy_meV_per_magnetic_atom": -16.4}, {"order": "weak moments", "energy_meV_per_magnetic_atom": -10.0}, {"order": "parallel spins (0.1 μB on Y)", "energy_meV_per_magnetic_atom": 0}]}, "structure": {"cell": {"a": 11.248, "b": 4.177, "c": 8.12, "beta": 125.82}, "sites": [["Y", "4i", 0.0803, 0, 0.3566], ["Y", "4i", 0.3256, 0, 0.9255], ["Si", "4i", 0.3746, 0, 0.3444]], "relaxed_in": "r²SCAN", "starting_structure": "a calculated one from the Alexandria database"}, "ground_state": {"method": "r²SCAN", "program": "dft", "energy_above_hull_meV_per_atom": 100}, "notes_on_the_results": {"notes": ["By their coarse meshes of k-points, the list's energies can be several meV off.", "Spins are opposed in all of the Y1–Y1 pairs at 3.69 Å and in all at 3.74 Å. The spins form alternating (001) layers, 1.9 to 4.7 Å apart. Only some starts reach its moments, and DFT often gives such a metal moments that the real one lacks, so this one's may not be real.", "This is the lowest state found from 27 collinear starts. The list's distances and energies, per magnetic atom, are from rougher runs with fewer k-points, on the structure relaxed from parallel spins. With the two compared states relaxed and with the full k-points, this state lies 25 meV per magnetic atom below parallel spins. The list leaves out further states, from −8.6 up. The atoms that count as magnetic here are half of the Y."]}}